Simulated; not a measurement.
{"film": "amorphous WO₃", "guest": "Ag", "method": "Plane-wave PAW DFT in our DFT code, at Γ, in fixed periodic cells with one added atom of the guest. Many starts were proposed by a learned potential, and r²SCAN found every structure here, with a cutoff of 330 eV, coarse grids and a held total spin. Energies are single points at those structures, with a free spin and the program's search for lower electronic states, in r²SCAN, r²SCAN+rVV10 and PBEsol at 570 eV, and in HSE06 and DD-PBE0 at 510 eV. (The cutoffs are smooth, and the program's warnings quote their upper ends, 10% higher.) Another method may prefer another site, spin or path than r²SCAN's. DD-PBE0 is PBE0 with 1/ε∞ of exact exchange, here 0.29. A full shell with a wide gap was tested for a magnetic state only in r²SCAN. There is no spin–orbit coupling, and no thermal or zero-point term. A cell's highest filled and lowest empty Kohn–Sham levels are given where they lie at the guest, shifted for its images, which can put them outside the gap.", "cells": "The film is modelled by 6 periodic cells, with no surface, which were chosen from 7 for a low energy and a wide gap. First the learned potential PET-MAD-S 1.6 quenched them from the melt at a median rate of about 70 K/ps, with springs to keep hot anions from pairing. r²SCAN, in an earlier build of our DFT code, then aged each by keeping whichever of over 100 local disturbances lowered it, and r²SCAN+rVV10 relaxed it to zero stress. The cells that are wide enough to use are open ones, with large voids and many terminal O. This record uses 2 of them.", "check_against_measurements": "We found no measured energy of solution or charge level to check these against. Ten ions' bonds in silica, two silicate glasses and As₂Se₃ were a mean of 3.7% from those in X-ray absorption, and mostly too long, which missed our mark of 3%. The measured ions have compensating charges nearby, which these lack, and six are in a glass of another composition.", "known_errors": "Cells scatter by a median 0.14 eV, and in 10 trials another seed's first search moved the stablest energy by a mean of 0.15 eV (each about 6% of a typical one), and at worst by 0.65 eV. In cells four times as large, 9 energies at charge +1 moved by a mean of 0.02 eV (about 1%), 16 at +2 by 0.10 eV (2%), and 10 at higher charges by 0.25 eV (5%), and at worst by 0.53 eV. About a tenth of charged sites have a potential that is centred away from the guest, and can be further off. VASP's r²SCAN, at the same structures, differed from 21 energies of solution by a mean of 0.04 eV (1.5%). A search twice as hard found a site over 0.1 eV lower for 16 of 81 charges, and ended that much higher for 3. Real films have rarer and deeper sites, and other defects, than a few small cells do, and their density may differ.", "film_alone": {"atoms_in_a_cell": {"O": 81, "W": 27}, "density_g_per_cm3": 5.0, "gap_at_Γ_eV": {"r²SCAN": 2.71, "r²SCAN+rVV10": 2.71, "PBEsol": 2.35, "HSE06": 3.7, "DD-PBE0": 4.81}}, "definitions": "An energy of solution is that of moving one atom from its own crystal (fcc Ag, relaxed in each semilocal method on a dense mesh), or from the vacuum, to the lowest site found in a cell. Any electrons go to or from the middle of that method's gap. A real contact sets another Fermi level, and each eV higher adds the charge × 1 eV, so a negative energy needn't mean that the metal dissolves. A charge is the whole cell's, and needn't be the guest's oxidation state. Its images are corrected by Kumagai and Oba's scheme. Charges from −1 to +2 were tried. A learned potential relaxed over 100 starts in a cell, in its voids and its bonds, and at each charge r²SCAN relaxed the lowest few and some others. In cell 1 r²SCAN also started from low sites found there for Cu, Ir and Ni. In cell 2 r²SCAN also started from low sites found there for Zn, Li and Co. The guest replaces no atom, so a slow reaction with the film could end lower. A charge has values only if r²SCAN leaves no loose electron, hole or spin in the film in at least half of the cells, though the film's own bonds may take up or give a pair of electrons. A level under 0 or over the gap lies in a band. Two of the film's atoms count as bonded up to 0.33 Å over their covalent radii's sum, unless both are Si, Ge, B or P and they share two or more N, O or C neighbours. A bond is listed as broken or made only if their distance also changes by over 0.5 Å, and a metal's contacts with metals, Si or Ge aren't listed.", "stablest_charge_at_mid-gap": {"r²SCAN": "+1", "r²SCAN+rVV10": "+1", "PBEsol": "+1", "HSE06": "+1", "DD-PBE0": "+1"}, "its_mean_energy_of_solution_eV": {"from_its_crystal": {"r²SCAN": -1.37, "r²SCAN+rVV10": -1.18, "PBEsol": -0.92}, "from_the_free_atom": {"r²SCAN": -4.24, "r²SCAN+rVV10": -4.35, "PBEsol": -4.0, "HSE06": -4.2, "DD-PBE0": -4.28}}, "references'_moments_μB": {"the_free_atom": 1.0}, "mean_charge_levels_over_the_valence_edge_eV": {"r²SCAN": {"+2/+1": 0.81}, "r²SCAN+rVV10": {"+2/+1": 0.68}, "PBEsol": {"+2/+1": 0.54}, "HSE06": {"+2/+1": 1.57}, "DD-PBE0": {"+2/+1": 2.16}}, "methods_agree_on": {"the_stablest_charge": true, "the_sign_from_its_crystal": true, "the_sign_from_the_free_atom": true}, "by_charge": {"+1": {"mean_from_its_crystal_eV": {"r²SCAN": -1.37, "r²SCAN+rVV10": -1.18, "PBEsol": -0.92}, "mean_from_the_free_atom_eV": {"r²SCAN": -4.24, "r²SCAN+rVV10": -4.35, "PBEsol": -4.0, "HSE06": -4.2, "DD-PBE0": -4.28}, "r²SCAN_lowest_sites": {"cell 1": {"from_its_crystal_eV": -1.23, "charge_correction_in_that_eV": 0.07, "film's_bonds_changed": "none", "neighbours_Å": "O 2.25, O 2.33, O 2.36, O 2.40", "guest's_Bader_charge_e": 0.83, "cell's_moment_μB": 0, "highest_filled_level": {"over_the_film's_valence_edge_eV": 0.87, "share_on_the_guest": 0.71}, "atoms_within_3.6_Å_of_the_guest_xyz": "O 0.52 -2.00 -0.89; O 0.01 1.74 1.56; O -1.13 1.71 -1.18; O -1.72 -0.80 1.46"}, "cell 2": {"from_its_crystal_eV": -1.5, "charge_correction_in_that_eV": 0.17, "film's_bonds_changed": {"broken": {"W–O": 8}, "made": {"W–O": 7}}, "neighbours_Å": "O 2.17, O 2.18, O 2.38, O 2.63", "guest's_Bader_charge_e": 0.84, "cell's_moment_μB": 0, "highest_filled_level": {"over_the_film's_valence_edge_eV": 1.19, "share_on_the_guest": 0.69}, "atoms_within_3.6_Å_of_the_guest_xyz": "O 0.84 1.86 0.75; O -0.70 -2.06 -0.12; O -0.78 0.02 2.25; O -2.36 0.18 -1.14; O 3.39 0.19 0.17; O -1.44 2.83 -1.24"}}}, "+2": {"mean_from_its_crystal_eV": {"r²SCAN+rVV10": -0.51, "PBEsol": -0.28}, "mean_from_the_free_atom_eV": {"r²SCAN": -3.69, "r²SCAN+rVV10": -3.68, "PBEsol": -3.37, "HSE06": -3.91, "DD-PBE0": -4.03}, "r²SCAN_lowest_sites": {"cell 1": {"charge_correction_in_that_eV": 0.31, "film's_bonds_changed": {"broken": {"W–O": 7}, "made": {"W–O": 7}}, "neighbours_Å": "O 2.06, O 2.06, O 2.21, O 2.23, O 2.59", "guest's_Bader_charge_e": 1.22, "cell's_moment_μB": 1.0, "guest's_Hirshfeld_moment_μB": 0.52, "highest_filled_level": {"over_the_film's_valence_edge_eV": -0.06, "share_on_the_guest": 0.34}, "lowest_empty_level": {"over_the_film's_valence_edge_eV": 0.98, "share_on_the_guest": 0.5}, "atoms_within_3.6_Å_of_the_guest_xyz": "O -1.01 0.84 -1.58; O 0.95 -0.90 1.59; O -1.78 -1.26 0.33; O 1.64 1.51 -0.01; O 1.34 -1.27 -1.82; W 2.44 -1.81 1.75; O 2.94 -2.08 0.05"}, "cell 2": {"from_its_crystal_eV": -1.12, "charge_correction_in_that_eV": 0.39, "film's_bonds_changed": {"broken": {"W–O": 9}, "made": {"W–O": 6}}, "neighbours_Å": "O 1.99, O 2.03, O 2.09", "guest's_Bader_charge_e": 1.19, "cell's_moment_μB": 1.0, "guest's_Hirshfeld_moment_μB": 0.53, "highest_filled_level": {"over_the_film's_valence_edge_eV": -0.1, "share_on_the_guest": 0.37}, "lowest_empty_level": {"over_the_film's_valence_edge_eV": 0.94, "share_on_the_guest": 0.51}, "atoms_within_3.6_Å_of_the_guest_xyz": "O 0.71 1.81 0.45; O -0.47 -1.92 -0.48; O -1.09 0.03 1.78; O -2.36 0.25 -1.54; O 3.42 0.39 -0.27; W -0.88 -3.40 0.37; O -1.38 2.87 -1.60"}}}}, "charges_with_no_value": {"−1": "In r²SCAN an electron lies in the film, away from the guest, in most or all of the cells.", "0": "In r²SCAN an electron lies in the film, away from the guest, in most or all of the cells."}, "doubts": ["Some of these results are doubtful; see the notes after them."], "notes_on_the_results": {"doubts": ["At charge +1 in cell 2, a site that was lower only by the film's own settling was passed over.", "At charge +2 in cell 1, the film ends 0.38 eV lower in r²SCAN once the guest is taken out again, and that gain isn't counted.", "At charge +2 in cell 2, a site that was lower only by the film's own settling was passed over."]}, "run_times": ["the guest's starting places, by geometry alone, 2 runs: 5 s each on 4 vCPUs (AMD EPYC 9755).", "relaxations with a learned potential, and not DFT, 16 runs (109 atoms): 3 to 17 s each on one shared H100.", "relaxations at each charge, in r²SCAN at the searches' cutoff, in our DFT code, 2 runs (109 atoms): 94 to 110 s each on one H100.", "relaxations at each charge, in r²SCAN at the searches' cutoff, in our DFT code, 5 runs (109 atoms): 310 to 1,077 s each on 4 vCPUs (AMD EPYC, AMD EPYC 9755).", "relaxations of the film with the guest taken out, in r²SCAN at the searches' cutoff, in our DFT code, 9 runs (108 atoms): 137 to 513 s each on 4 vCPUs (AMD EPYC 9755).", "single points in r²SCAN, with the search for lower states, in our DFT code, 3 runs (108 atoms): 92 to 281 s each on 8 vCPUs (AMD EPYC 9755).", "single points in r²SCAN, then r²SCAN+rVV10, then PBEsol, with the search for lower states, in our DFT code, 6 runs (108 to 109 atoms): 149 to 472 s each on 8 vCPUs (AMD EPYC, AMD EPYC 9755).", "single points in HSE06, then DD-PBE0, with the search for lower states, in our DFT code, 2 runs (108 atoms): 16 to 29 s each on one H200.", "single points in HSE06, then DD-PBE0, with the search for lower states, in our DFT code, 4 runs (109 atoms): 17 to 64 s each on one H100.", "the free atom in r²SCAN, in our DFT code (1 atoms): 19 s on 8 vCPUs (AMD EPYC).", "the free atom in r²SCAN+rVV10, in our DFT code (1 atoms): 20 s on 8 vCPUs (AMD EPYC).", "the free atom in PBEsol, in our DFT code (1 atoms): 10 s on 8 vCPUs (AMD EPYC).", "the free atom in HSE06, in our DFT code (1 atoms): 25 s on 8 vCPUs (AMD EPYC).", "the free atom in DD-PBE0, in our DFT code (1 atoms): 40 s on 8 vCPUs (AMD EPYC 9755).", "the guest's own crystal, relaxed in r²SCAN, in our DFT code (1 atoms): 9 s on 8 vCPUs (AMD EPYC).", "the guest's own crystal, relaxed in r²SCAN+rVV10, in our DFT code (1 atoms): 10 s on 8 vCPUs (AMD EPYC).", "the guest's own crystal, relaxed in PBEsol, in our DFT code (1 atoms): 7 s on 8 vCPUs (AMD EPYC)."]}